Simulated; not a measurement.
{"formula": "La2Ir5P3", "space_group": "Ibam", "property": "Mössbauer parameters", "of": {"nucleus": "193Ir"}, "method": {"name": "r²SCAN", "program": "dft", "known_error": "These runs use's own PAW data, which differ from the ground state's."}, "notes": ["Spin–orbit coupling is left out, which can move the gradients at and beside Ir. In our tests it moved some heavy elements' by next to nothing, and Bi's in Bi₂Se₃ by over half.", "Where the asymmetry is near 1, the signs and Vzz's axis say little.", "The line was fitted to shifts from −2.26 to +0.26 mm/s, so one outside that range may be further off."], "values": {"sites": {"Ir1": {"isomer_shift_mm_per_s": -0.72, "quadrupole_splitting_mm_per_s": -2.12, "Vzz_1e21_V_per_m2": -12.4, "asymmetry": 0.83, "Vzz_axis": "along b"}, "Ir2": {"isomer_shift_mm_per_s": 0.23, "quadrupole_splitting_mm_per_s": 3.04, "Vzz_1e21_V_per_m2": 19.6, "asymmetry": 0.2, "Vzz_axis": "at 60° to its shortest bond (to P)"}, "Ir3": {"isomer_shift_mm_per_s": 0.35, "quadrupole_splitting_mm_per_s": -1.21, "Vzz_1e21_V_per_m2": -7.79, "asymmetry": 0.22, "Vzz_axis": "at 40° to its shortest bond (to P)"}}, "mean_isomer_shift_mm_per_s": 0.09}, "structure": {"cell": {"a": 9.498, "b": 12.696, "c": 5.783}, "sites": [["La", "8j", 0.2337, 0.3705, 0], ["Ir", "4a", 0, 0, 0.25], ["Ir", "8g", 0, 0.2165, 0.25], ["Ir", "8j", 0.114, 0.6204, 0], ["P", "4b", 0.5, 0, 0.25], ["P", "8j", 0.1398, 0.1127, 0]], "relaxed_in": "r²SCAN", "starting_structure": "a guess, made by putting other elements into another crystal's structure, and relaxing or resizing it with learned potentials"}, "ground_state": {"method": "r²SCAN", "program": "dft", "energy_above_hull_meV_per_atom": 20, "magnetic_order": "none"}, "notes_on_the_results": {"notes": ["The parameters are for atoms at rest. Velocities are for the γ ray of 73 keV. The splitting has the sign of eQVzz, for the ground level's tabulated quadrupole moment Q of +751 mb (Stone, IAEA, INDC(NDS)-0833, 2021). A site's number counts its element's sites in the structure's order.", "By Löwdin's projections in the DFT code, Ir1's d orbitals hold 8.06 electrons, and dxy + dx²−y² − (dxz + dyz)/2 − dz² is +0.08, with z along the axis of Vzz; Ir2's d orbitals hold 8.02 electrons, and dxy + dx²−y² − (dxz + dyz)/2 − dz² is −0.19, with z along the axis of Vzz; Ir3's d orbitals hold 8.01 electrons, and dxy + dx²−y² − (dxz + dyz)/2 − dz² is −0.03, with z along the axis of Vzz. These counts move charge from anions to cations, so they compare only between sites with like neighbours, and to about 0.03 electron. A positive imbalance makes Vzz more positive, but uneven p orbitals, which aren't counted, often outweigh it.", "The isomer shift is against Ir metal, from the density at the nucleus by a straight line that is fitted to the measured shifts of 7 sites. So few sites make the known error itself unsure, and five of them are complex ions, which we calculated in salts of our own choice."]}, "run_times": {"this_property": ["r²SCAN single point with electric field gradients (20 atoms, 576 k-points): 4.8 min on 4 vCPUs (Intel Xeon).", "r²SCAN single point with electric field gradients on a coarser k-mesh as a check (20 atoms, 288 k-points): 27 s on 4 vCPUs (AMD EPYC).", "r²SCAN single point (20 atoms, 288 k-points): 25 s on 16 vCPUs (AMD EPYC).", "Together these used 28 vCPU-minutes."]}}